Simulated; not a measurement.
{"formula": "TiTaCr", "space_group": "Imma", "property": "Bader charges", "method": {"name": "r²SCAN, with Bader's analysis of the density", "program": "our DFT code", "known_error": "In our tests on over 100 crystals, our DFT code's and VASP's mean charges of an element differed by 0.01 e in the median, and by about 0.3 e at most, in perchlorates, where our DFT code's match a calculation with all the electrons."}, "notes": ["A Bader charge is not an oxidation state: in a salt it's usually smaller, and in an alloy it also counts how the atoms share the space.", "Our own script averages the atoms' charges, and gives any maximum of the density on a bond between two like atoms of a non-metal or metalloid to those atoms.", "Electrons between the atoms, as in an electride, count as an atom's unless the density has a maximum there.", "The values leave out spin–orbit coupling.", "The remaining notes are on the crystal's structure and ground state.", "r²SCAN puts the magnetic metals Cr, Fe and Co too low in energy beside many of their compounds, so one that has been made can seem unstable, most of all where that element is among its competing phases.", "r²SCAN can give a metal moments that are too large, or that the real one lacks, and can choose the wrong order."], "values": {"mean_charges_e": {"Ti": 1.19, "Ta": -0.58, "Cr": -0.61}, "mean_basin_volumes_Å3": {"Ti": 11.9, "Ta": 20.9, "Cr": 16.1}}, "structure": {"cell": {"a": 4.992, "b": 5.529, "c": 7.092}, "sites": [["Ti", "4e", 0, 0.25, 0.6241], ["Ta", "4a", 0, 0, 0], ["Cr", "4c", 0.25, 0.25, 0.25]], "relaxed_in": "r²SCAN", "starting_structure": "a guess, made by putting other elements into a structure that a learned potential had relaxed, and scaling its cell"}, "ground_state": {"method": "r²SCAN", "program": "our DFT code", "energy_above_hull_meV_per_atom": 186, "magnetic_order": "antiferromagnetic"}, "run_times": {"this_property": ["Our DFT code, r²SCAN single point with Bader charges (6 atoms, 10×10×10 k-mesh, spin-polarised): 42 s on 16 vCPUs (AMD EPYC)."]}}